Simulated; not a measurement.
{"formula": "Ru2HfGe", "space_group": "Fm-3m", "property": "Bader charges", "method": {"name": "r²SCAN, with Bader's analysis of the density", "program": "our DFT code", "known_error": "In our tests on over 100 crystals, our DFT code's and VASP's mean charges of an element differed by 0.01 e in the median, and by about 0.3 e at most, in perchlorates, where our DFT code's match a calculation with all the electrons."}, "notes": ["A Bader charge is not an oxidation state: in a salt it's usually smaller, and in an alloy it also counts how the atoms share the space.", "Our own script averages the atoms' charges, and gives any maximum of the density on a bond between two like atoms of a non-metal or metalloid to those atoms.", "Electrons between the atoms, as in an electride, count as an atom's unless the density has a maximum there.", "The values leave out spin–orbit coupling."], "caution": "The crystal's structure or ground state is in some doubt; see the notes after the results.", "structure": {"cell": {"a": 6.215}, "sites": [["Ru", "8c", 0.25, 0.25, 0.25], ["Hf", "4a", 0, 0, 0], ["Ge", "4b", 0.5, 0.5, 0.5]], "relaxed_in": "r²SCAN", "starting_structure": "a calculated one from the Open Quantum Materials Database"}, "values": {"mean_charges_e": {"Ru": -0.83, "Hf": 1.62, "Ge": 0.04}, "mean_basin_volumes_Å3": {"Ru": 17.1, "Hf": 11.8, "Ge": 14.0}}, "ground_state": {"method": "r²SCAN", "program": "our DFT code", "energy_above_hull_meV_per_atom": 0, "magnetic_order": "none"}, "notes_on_the_results": {"notes": ["The remaining notes are on the crystal's structure and ground state.", "The ground state's bands, in r²SCAN, touch or overlap only slightly, and that functional can close a real gap."]}, "run_times": {"this_property": ["Our DFT code, r²SCAN single point with Bader charges (4 atoms, 15×15×15 k-mesh): 10 s on 4 vCPUs (AMD EPYC)."]}}